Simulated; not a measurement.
{"formula": "Sr2SnS5", "space_group": "P2_12_12", "property": "Mössbauer parameters", "of": {"nucleus": "119Sn"}, "method": {"name": "r²SCAN", "program": "dft", "known_error": "In our tests its isomer shifts missed 27 measured ones by 0.12 mm/s on average, and its splittings were typically a quarter off, and too large for tin(II)."}, "notes": ["The parameters are for atoms at rest. Velocities are for the γ ray of 23.87 keV. The splitting has the sign of eQVzz, for the excited level's tabulated quadrupole moment Q of −132 mb (Stone, IAEA, INDC(NDS)-0833, 2021).", "The isomer shift is against CaSnO₃ or SnO₂, from the density at the nucleus by a straight line that is fitted to the measured shifts of 27 sites. How well it ranks similar crystals hasn't been tested.", "Spin–orbit coupling is left out, which can move the gradients at and beside Sn. In our tests it moved some heavy elements' by next to nothing, and Bi's in Bi₂Se₃ by over half.", "The remaining notes are on the crystal's structure and ground state.", "The gap in r²SCAN is typically 20 to 30% too narrow, by our tests."], "values": {"sites": {"Sn": {"isomer_shift_mm_per_s": 1.32, "quadrupole_splitting_mm_per_s": 1.33, "Vzz_1e21_V_per_m2": -15.7, "asymmetry": 0.35, "Vzz_axis": "towards a neighbouring S"}}}, "structure": {"cell": {"a": 11.767, "b": 15.806, "c": 4.102}, "sites": [["Sr", "4c", 0.1228, 0.1785, 0.4896], ["Sr", "4c", 0.2479, 0.9291, 0.4761], ["Sn", "4c", 0.0631, 0.631, 0.9465], ["S", "2a", 0, 0, 0.2641], ["S", "2b", 0, 0.5, 0.6031], ["S", "4c", 0.0511, 0.8965, 0.9868], ["S", "4c", 0.1135, 0.7269, 0.494], ["S", "4c", 0.1346, 0.3219, 0.0161], ["S", "4c", 0.2498, 0.0689, 0.9694]], "relaxed_in": "r²SCAN", "starting_structure": "a calculated one from the Materials Project"}, "ground_state": {"method": "r²SCAN", "program": "dft", "energy_above_hull_meV_per_atom": 10, "magnetic_order": "none"}, "notes_on_the_results": {"notes": ["By Löwdin's projections, Sn's valence shell holds 1.17 s and 1.91 p electrons, of which the p orbital along the axis of Vzz holds 0.68 electrons, and the two across it 0.62 each on average. These counts move charge from anions to cations, so they compare only between sites with like neighbours, and to about 0.03 electron. In our tests an imbalance of under 0.2 electron followed the gradient poorly. In a few test crystals an s electron was worth about +3.6 mm/s of shift, and a p electron −0.4.", "The remaining notes are on the crystal's structure and ground state.", "The crystal lies 10 meV per atom above another structure of this formula, one built by analogy with a form of Sr₂SnSe₅, in space group P2_12_12 too but with its atoms arranged differently."]}, "run_times": {"this_property": ["r²SCAN single point with electric field gradients (32 atoms, 60 k-points): 26 s on 16 vCPUs (AMD EPYC).", "r²SCAN single point (32 atoms, 60 k-points): 37 s on 16 vCPUs (AMD EPYC).", "Together these used 17 vCPU-minutes."]}}